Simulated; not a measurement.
{"formula": "Co2FeRhSe6", "space_group": "R3", "property": "magnetic ground state among collinear orders", "method": {"name": "r²SCAN", "program": "dft", "known_error": "On metals of V to Ni other than oxides and halides in our tests, it told rightly whether a magnet has a net moment or is an antiferromagnet in 82 of 96, made strong magnets' net moments 14% too large on average, and gave moments to 13 of 22 that have no magnetic order. Its competing phases and elements may have used any of our builds. Put on one zero, their energies agreed within 0.13 meV per atom in nine of ten, but about one magnetic run in fifty ended in another state."}, "notes": ["The moments are spins alone, and a site's is that within a sphere whose radius is about 0.4 of its atom's shortest bond.", "A label such as Co1 counts that element's sites, in the structure's order.", "Moments that are too large can reverse the polarisation's sign, as they do in iron.", "In our tests r²SCAN made most magnetic metals' net moments too large, a few by over half. A weak moment can be several times too large, and even a large one may not be real.", "Without a U, r²SCAN can turn an insulating sulfide or selenide with moments into a metal, as r²SCAN did GaV₄S₈ in our tests, though most such metals had no gap in HSE06 either."], "caution": "Some of these results are doubtful; see the notes after them.", "values": {"magnetic_order": "ferrimagnetic", "kind_of_order_is_decided_in_this_method": true, "net_moment_μB_per_formula_unit": 0.84, "magnetisation_T": 0.057, "site_moments_μB": {"Co1": -0.36, "Co2": -0.43, "Fe": 1.48}, "spin_polarisation_at_fermi_level_percent": -50, "list_of_orders": [{"order": "parallel spins on Fe with Co1 and Co2 opposed", "energy_meV_per_magnetic_atom": 0}, {"order": "spins opposed in 2/3 of the Fe–Fe pairs at 6.14 Å and 1/3 at 6.39 Å (0.3 μB on only half of the Co)", "energy_meV_per_magnetic_atom": 6.4}, {"order": "spins opposed in none of the Fe–Fe pairs at 6.14 Å and all at 6.39 Å (0.2 μB on only 3/4 of the Co)", "energy_meV_per_magnetic_atom": 8.4}, {"order": "spins opposed in 2/3 of the Fe–Fe pairs at 6.14 Å and 1/3 at 6.39 Å (0.1 μB on Co)", "energy_meV_per_magnetic_atom": 9.9}]}, "structure": {"cell": {"a": 6.144, "c": 15.938}, "sites": [["Co", "3a", 0, 0, 0], ["Co", "3a", 0, 0, 0.5008], ["Fe", "3a", 0, 0, 0.6953], ["Rh", "3a", 0, 0, 0.1976], ["Se", "9b", 0.0071, 0.3141, 0.0963], ["Se", "9b", 0.0115, 0.7022, 0.5995]], "relaxed_in": "r²SCAN", "starting_structure": "a calculated one from the Alexandria database"}, "ground_state": {"method": "r²SCAN", "program": "dft", "energy_above_hull_meV_per_atom": 105}, "notes_on_the_results": {"notes": ["By their coarse meshes of k-points, the list's energies can be several meV off.", "The polarisation is averaged over about 0.1 eV, and is negative since it favours the minority spin.", "This is the lowest state found from 26 collinear starts. The list's distances and energies, per Fe, are from rougher runs with fewer k-points, on the structure relaxed from parallel spins. With the two compared states relaxed and with the full k-points, the best other state whose large spins aren't parallel lies 7.3 meV per Fe higher. The list leaves out further states, from +12.2 up."]}}